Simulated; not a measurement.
{"formula": "CoPt2Cu", "space_group": "R-3m", "property": "magnetocrystalline anisotropy and orbital moments", "method": {"name": "r²SCAN with spin–orbit coupling, in the projected form, by second variation, summed by tetrahedra", "program": "dft", "known_error": "On 20 ferromagnetic metals in our tests, given their measured structures and orders, it had the measured easy direction for 16 and the anisotropy constant within a factor of two for 10, but another order can reverse its sign. r²SCAN has no unique form for spins that can tilt. On 60 random magnets with small cells, in the DFT code but with smearing, older PAW data and coarser k-meshes, the spin–orbit part in its multicollinear form, which we trust less, differed from the projected form's by a median of 21%, and had the other sign for 6. In the projected form, second variation came within 10% of self-consistent runs for 56 of the 58 of those that had both."}, "notes": ["The anisotropy field is 2K/M, the magnetic hardness is √(K/μ₀M²), and the bound on the energy product is for a coercivity as large as that field.", "With so heavy an element, second variation can be a third off a self-consistent result.", "The anisotropy is for 0 K, and includes the dipolar energy. We haven't tested the orbital moments against measurements.", "The remaining notes are on the crystal's structure and ground state.", "r²SCAN puts the magnetic metals Cr, Fe and Co too low in energy beside many of their compounds, so one that has been made can seem unstable, most of all where that element is among its competing phases.", "r²SCAN can give a metal moments that are too large, or that the real one lacks, and can choose the wrong order."], "structure": {"cell": {"a": 2.708, "c": 25.597}, "sites": [["Co", "3a", 0, 0, 0], ["Pt", "6c", 0, 0, 0.2509], ["Cu", "3b", 0, 0, 0.5]], "relaxed_in": "r²SCAN", "starting_structure": "a calculated one from the Alexandria database"}, "values": {"anisotropy_constant_MJ_per_m3": 2.82, "anisotropy_energy_meV_per_magnetic_atom": 0.95, "easy_axis": "c", "direction_is_clear_of_the_k_point_error": true, "anisotropy_field_T": 14, "magnetic_hardness_parameter": 3.76, "bound_on_the_energy_product_kJ_per_m3": 50, "spin_magnetisation_T": 0.5, "orbital_moments_μB": {"spins along c": {"Co": 0.117, "Pt": 0.028, "Cu": 0.004}, "spins along a": {"Co": 0.045, "Pt": 0.055, "Cu": -0.007}}}, "ground_state": {"method": "r²SCAN", "program": "dft", "energy_above_hull_meV_per_atom": 60, "magnetic_order": "ferromagnetic"}, "notes_on_the_results": {"notes": ["Spin–orbit coupling is added to the collinear state by second variation. In r²SCAN the spin moments within atomic spheres are Co 2.09, Pt 0.18 μB.", "The easy axis is c. Spins at right angles to it, along a, cost 0.95 meV per magnetic atom more, so K = 2.82 MJ/m³, to within about 0.20 from the k-points and how they are summed.", "In meV per magnetic atom, the energy along a less that along c is made of +1.00 from spin–orbit coupling in second variation with smearing, +0.01 from removing the smearing and −0.06 from the dipolar fields between the atoms (without a sample's shape). Half the change in each element's spin–orbit energy is Co +0.65, Pt +0.30, Cu +0.03. That splits what two elements cause together equally between them, and would add up to the first part if second order were exact.", "Orbital moments are means over a site's atoms, projected on orthogonalised (Löwdin) atomic orbitals, in second variation, and positive where parallel to the atom's spin.", "The dipolar part is summed over the spin density of the run without spin–orbit coupling. It leaves out each atom's field on itself, taking an atom to be all the points that lie nearest to it. With touching spheres as the atoms, it would be −0.05 meV per magnetic atom, in place of −0.06.", "In its projected form, r²SCAN sees the spin density only along the direction that is being tested, so a tilt of the spins away from that direction has no exchange field.", "The finest k-mesh has 21,168 points. The directions' energies are summed on it by tetrahedra, which have no smearing but converge more slowly with the k-mesh. The density, the spin and orbital moments and the elements' shares have a Gaussian smearing of 0.1 eV. The PAW data and the cutoff, of 627 eV, are the defaults of the DFT code.", "The remaining notes are on the crystal's structure and ground state.", "The crystal lies 60 meV per atom above another structure of this formula, one from Alexandria in space group P4/mmm."]}, "run_times": {"this_property": ["r²SCAN single point (4 atoms, 784 k-points, spin-polarised): 16 s on 4 vCPUs (Intel Xeon).", "NumPy and SciPy, dipolar sum over the spin density: 1 s on 4 vCPUs (Intel Xeon).", "r²SCAN single point with force-theorem magnetic anisotropy, continued from the converged state, 2 runs (4 atoms, 784 k-points, spin-polarised): 93 s (6,272-point k-mesh for the non-self-consistent bands) and 2.9 min (21,168-point k-mesh for the non-self-consistent bands) on 4 vCPUs (Intel Xeon).", "Together these used 19 vCPU-minutes."]}}